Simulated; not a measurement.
{"formula": "GdPS", "space_group": "Pnma", "property": "surface energy and band edges", "of": {"face": "(1 0 0)", "termination": "P, with GdS at 1.02 Å beneath it as cut"}, "method": {"name": "r²SCAN on a slab, with HSE06 for the band edges that are marked so", "program": "dft"}, "notes": ["Those differ slightly, which adds to the error of any difference between the runs, and can by itself fail a check.", "The cut breaks 8.8 Gd–P (3.13 to 3.16 Å) and 8.8 Gd–S (2.77 to 2.86 Å) bonds per nm², for the two new faces together.", "The slab is bare and stoichiometric. A learned potential (PET-OMat, with Tb for Gd) chose its cut and starting positions, from which r²SCAN relaxed it, with its middle held.", "The remaining notes are on the crystal's structure and ground state.", "r²SCAN can choose the wrong magnetic order, or give one to a crystal that really has none."], "caution": "Some of these results are doubtful; see the notes after them.", "values": {"surface_energy_J_per_m2": null, "ionisation_energy_eV": null, "electron_affinity_eV": null}, "structure": {"cell": {"a": 5.442, "b": 5.391, "c": 16.828}, "sites": [["Gd", "4c", 0.0133, 0.25, 0.1475], ["Gd", "4c", 0.4852, 0.25, 0.8621], ["P", "8d", 0.2011, 0.5408, 0.9971], ["S", "4c", 0.0096, 0.25, 0.317], ["S", "4c", 0.4865, 0.25, 0.6889]], "relaxed_in": "r²SCAN", "starting_structure": "a measured one from the Crystallography Open Database", "slab": {"atoms": 144, "thickness_A": 16.3, "surface_cell": {"a": 10.78, "b": 16.83, "gamma": 90.0}}}, "ground_state": {"method": "r²SCAN", "program": "dft", "energy_above_hull_meV_per_atom": 0, "magnetic_order": "antiferromagnetic"}, "notes_on_the_results": {"notes": ["The slab, or the cell that it's set against, may not have kept the crystal's state of spins and orbitals, since the slab has under a quarter of that cell's gap. So its figures are unreliable, and none is given as a value.", "The remaining notes are on the crystal's structure and ground state.", "Learned potentials relaxed some other structures of this formula and put them higher, and DFT didn't calculate them, so one may still be lower.", "At its size, the gap in r²SCAN is typically 20 to 40% too narrow, by our tests, and can be under half the real one."], "on_the_method": {"known_error": "None applies, since it gives no value."}}, "run_times": {"this_property": ["The learned potential PET-OMat, first guess at the structure, which DFT may not use (48 atoms): 10 s on 4 vCPUs (Intel Xeon).", "The learned potential PET-OMat, screening and relaxations of candidate slabs, 4 runs: from 84 s (at most 96 atoms, 1 face) to 3.6 min (at most 200 atoms, 6 faces) on 16 vCPUs, summing to 9.4 min.", "r²SCAN relaxation in a fixed cell, 5 runs (spin-polarised, cell with vacuum): from 61 s (48 atoms, 9 k-points, 5 steps) to 6.4 min (144 atoms, 6 k-points, 5 steps) on 16 vCPUs, summing to 16 min.", "r²SCAN relaxation in a fixed cell, 2 runs (144 atoms, spin-polarised, cell with vacuum, 6 steps): 3.7 min (6 k-points) and 9.3 min (12 k-points) on 32 vCPUs (AMD EPYC).", "r²SCAN single point, 12 runs (spin-polarised): from 31 s (48 atoms, 9 k-points, cell with vacuum) to 5.1 min (48 atoms, 288 k-points) on 16 vCPUs, summing to 24 min.", "r²SCAN single point (144 atoms, 24 k-points, spin-polarised, cell with vacuum): 12 min on 32 vCPUs (AMD EPYC).", "r²SCAN single point with band energies, 4 runs (spin-polarised): from 14 s (48 atoms, 8 k-points, bands at 1 k-point) to 12 min (144 atoms, 6 k-points, bands at 10 k-points, cell with vacuum) on 16 vCPUs, summing to 21 min.", "r²SCAN single point with band energies (144 atoms, 24 k-points, bands at 14 k-points, spin-polarised, cell with vacuum): 36 min on 32 vCPUs (Intel Xeon).", "HSE06 single point with band energies (48 atoms, 9 k-points, bands at 3 k-points, spin-polarised): 2.1 min on 32 vCPUs (AMD EPYC).", "PBEsol+U single point, 2 runs (48 atoms, 4 k-points, spin-polarised): 30 to 32 s each on 4 vCPUs (AMD EPYC).", "PBEsol+U search for the lowest filling of the orbitals (48 atoms, 4 k-points, spin-polarised, light settings): 2.5 min on 4 vCPUs (AMD EPYC).", "HSE06 single point with band energies (48 atoms, 9 k-points, bands at 3 k-points, spin-polarised): 30 min on 32 vCPUs (AMD EPYC).", "HSE06 single point, 2 runs (spin-polarised, cell with vacuum): 6.0 min (48 atoms, 9 k-points) and 11 min (96 atoms, 2 k-points) on 16 vCPUs (AMD EPYC).", "HSE06 single point (96 atoms, 4 k-points, spin-polarised, cell with vacuum): 15 min on 32 vCPUs (Intel Xeon).", "Together these used 81 vCPU-hours.", "These runs were for 3 cuts of its faces together."]}}